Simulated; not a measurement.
{"film": "amorphous In–Ga oxide (In:Ga = 3:1)", "defect": "one H in an oxygen vacancy", "series": "Single H atoms in oxygen vacancies in amorphous In–Ga oxide (In:Ga = 3:1), from site to site", "method": "Plane-wave PAW DFT in our DFT code, at the one k-point (¼, ¼, ¼) and at the film's own fixed lattice. r²SCAN found the structures, with the middle of a smooth cutoff at 330 eV in the searches and then at 540 eV. HSE06, DD-PBE0 and HISS are single points at those structures, at 510 eV. DD-PBE0 has 1/ε∞ = 0.255 of exact exchange, by the film's calculated ε∞, and HISS is a double range-separated hybrid. An even number of electrons was relaxed without spin, and then tested for a lower magnetic state in r²SCAN, but in the hybrids only at saddles with a narrow gap. \"HSE06, relaxed\" is no single point, but has each structure converged again in HSE06. At each charge DFT relaxed starting structures about the site, and for a full shell that stayed there a learned potential proposed more. The lowest form at the site was taken, which needn't be the lowest in the cell. Where hops were searched, it then settled, step by step, into any lower minimum that it reaches with its electrons kept, either over less than 0.2 eV or, if that minimum is no hop away, by a way no higher than its lowest hop. Values are for the settled form unless they say otherwise. Only forms with the H on metal were searched, and a hydroxyl beside trapped electrons may lie lower. Further electrons count as the defect's if a metal within 4.2 Å of the H has a good share of them, so their trap may be a new bond beside it. Some starts at −1 moved metals or an O by 1 to 3 Å to make room for one, and how fast such a form arises is unknown. The learned potential followed up only the first round of those starts, and only where that gave a new or lower form. A formation energy has the Fermi level at the conduction edge, counts O from ½O₂ and H from ½H₂ at rest, and has Kumagai and Oba's correction for a charge's images. A level (q/q′) is the Fermi level at which those charges tie. Levels are counted from the same method's conduction edge in the perfect cell, with its atoms at rest, so a negative one is in the gap and a positive one in the band. That edge is at Γ, from a 2×2×2 mesh. Electrons that spread over more than a quarter of the atoms are the band's, and give no value. Atoms' shares and charges, lengths and harmonic wavenumbers are r²SCAN's. A free energy adds the ideal gas and three modes for each atom that comes or goes, and no other change in the film's vibrations or edges. To see whether the glass itself had relaxed, each full shell's form was undone, with any missing O put back in the best of up to 25 holes. A form one hop away wasn't, and may include such a gain. It's the end of one of the lowest few hops, and others may end lower. In, Ga and Zn count as bonded to O within 2.65, 2.35 and 2.5 Å, and to H within 2.45, 2.2 and 2.25. A bond to O is broken or made if it passes that by 0.15 Å on both sides. Coordinates are in Å from the O, the vacant site, the H or the middle of two H.", "film's_making": "The film is modelled by 8 cubic, periodic and stoichiometric cells of 180 atoms, with no surface and no hydrogen of their own. A learned potential cooled each from a melt, at 10 K/ps from 1,900 to 700 K, at no pressure. r²SCAN relaxed the cells to zero pressure, though a cube keeps a shear stress of about 1 GPa, and aged them: it put a vacancy (neutral, and +2) or a proton at each O, or a hydride beside each metal atom, relaxed, undid that and relaxed again, and kept any form that was over 0.04 eV lower with no O–O or metal–metal bond. A wider search can still find lower ones. A sputtered or ALD film isn't made so, and its structure may differ.", "known_errors": "At 34 sites r²SCAN's search was repeated with twice the effort and another seed. Of their 60 forms, 49 kept their energy within 0.05 eV. Seven came out lower, by up to 0.4 eV (about 30% of r²SCAN's gap), and four higher, by up to 0.75. Forms in five compositions were relaxed again in cells eight times as large, in r²SCAN at the lower cutoff and with no new search. Some bare vacancies then gave their electrons to the band, and fell by 0.4 to 1.5 eV (30% of r²SCAN's gap or more), so the small cell can hold forms that a film wouldn't. They were all three neutral ones whose filled level lay within 0.3 eV of the conduction edge, three of 13 from there to 0.7, and seven of nine at +1 within 0.6, but none of 13 deeper forms. With electrons kept at the defect, 39 levels moved by 0.05 eV (root mean square; 4% of that gap), and 81 formation energies by 0.06, but 20 others, in which more than five atoms move over 0.5 Å, by 0.18 (15%). At the same structures, 16 r²SCAN levels differed in VASP by 0.04 eV, and 40 formation energies by 0.07 (root mean squares; 3 and 5% of the gap). From each method's conduction edge, 29 levels lay on average 0.57 eV higher in r²SCAN than in the RPA with G₀W₀'s edge, and 0.40 higher in HSE06 (19 and 14% of G₀W₀'s gap). DD-PBE0's and HISS's differed from the RPA's by 2 and 5% of it (root mean squares), though their gaps are 17% wider. Those tests were made before starts that rearrange the film were added at −1. With about twice the starts, that form's energy then stayed within 0.05 eV at 11 of 16 sites, fell at two, by up to 0.7 eV (about half of r²SCAN's gap), and rose at three, by up to 0.5. In cells eight times as large, 20 forms with two electrons trapped beside one H were relaxed again too. Five of the nine whose filled level lay over r²SCAN's conduction edge or within 0.3 eV of it gave them to the band, but none of 11 deeper ones. With their electrons kept, their levels moved by 0.05 eV (root mean square; 3% of r²SCAN's gap). ", "lab_check": "We found no measured thermodynamic level or formation energy of this defect in an amorphous film, so those and their trends with composition are unchecked. In crystalline ZnO, r²SCAN makes H on an O site a shallow donor, as is observed. Five of hydrogen's harmonic wavenumbers in crystalline ZnO and In₂O₃ were 5.3% from measured ones in r²SCAN (root mean square, with the stretches' anharmonicity taken out), which just misses our bar of 5%. This defect's two were 8% low and 5% high. HSE06's gap of amorphous InGaZnO₄ is 21% under measured ones, and DD-PBE0's and HISS's are 8 to 9% over.", "cell": {"atoms": "In54 Ga18 O108", "side_Å": 13.36, "film's_density_g/cm³": 6.51}, "site": "cell 2, site 76 (InGa2), an O that was chosen at random, apart from its cell's others", "that_O_in_the_perfect_film": {"its_metals_(and_how_many_O_each_has)": "Ga at 1.81 Å (4 O), Ga at 1.99 Å (5 O), In at 2.10 Å (6 O)", "Bader_charge_e": -1.3, "electron's_potential_energy_over_the_mean_at_O_eV": -0.08, "atoms_within_3.5_Å_xyz": "O 0.00 0.00 0.00; Ga 0.24 -0.56 1.71; Ga -0.49 -1.28 -1.45; In 1.12 1.68 -0.57; O 0.16 -0.09 -2.66; O -2.27 -0.37 -1.42; Ga -2.15 1.41 -0.84; O -0.77 2.30 -1.60; O -0.59 -2.23 1.82; O 0.47 -2.78 -0.90; O 1.96 -0.41 2.23; O -0.85 0.18 3.04; O -2.50 1.84 0.92; O 0.47 2.70 1.74; O 2.60 0.85 -1.86"}, "cell's_gap_eV": {"r²SCAN": 1.31, "HSE06": 2.28, "DD-PBE0": 3.02, "HISS": 3.21, "HSE06, relaxed": 2.39}, "calculated_static_permittivity_in_the_correction": 15.0, "charges": [{"charge": "+1", "starting_structures": "24", "hydrogen_is": "H on metal", "hydrogen": [{"nearest_O_Å": 2.749, "its_metals": "Ga at 1.62 Å (3 O), In at 2.01 Å (5 O)", "Bader_charge_e": -0.45}], "from_the_chosen_site_Å": 0.31, "film's_change": {"furthest_move": "Ga by 0.47 Å", "bonds_made": "1 Ga–O"}, "atoms_within_3.5_Å_xyz": "H 0.00 0.00 0.00; Ga 0.15 -0.67 1.46; In 1.04 1.62 -0.57; Ga -2.25 1.12 -1.06; Ga -0.78 -1.87 -1.85; O -0.10 -0.41 -2.72; O -0.80 2.05 -1.67; O 1.87 -0.53 1.98; O -2.32 -0.74 -1.39; O -0.69 -2.33 1.53; O 0.41 2.50 1.50; O -0.93 0.01 2.83; O 2.37 0.61 -1.88; O -2.58 1.57 0.70; O 0.43 -3.01 -1.10", "H's_wavenumbers_cm⁻¹": [1705, 922, 613], "formation_energy_eV": {"r²SCAN": 2.78, "HSE06": 2.81, "DD-PBE0": 3.14, "HISS": 3.45, "HSE06, relaxed": 2.84}, "of_which_the_images'_correction_in_r²SCAN_eV": 0.09, "a_lower_form_one_hop_away": {"hop": "from H on metal to a hydroxyl", "barrier_in_r²SCAN_eV": 1.06, "formation_energy_eV": {"r²SCAN": 2.32, "HSE06": 2.28, "DD-PBE0": 2.62, "HISS": 3.09, "HSE06, relaxed": 2.31}}, "to_add_for_a_free_energy_eV": {"for its O, against 0.2 bar of O₂": {"100 °C": -0.39}, "for its H, against 0.05 bar of H₂": {"100 °C": 0.32}, "note": "Those two gases can't be in equilibrium together. In H₂, water sets a far lower potential for O, which wasn't calculated."}}, {"charge": "0", "starting_structures": "10, of which 9 gave electrons to the conduction band", "hydrogen_is": "H on metal", "hydrogen": [{"nearest_O_Å": 2.754, "its_metals": "Ga at 1.62 Å (3 O), In at 2.00 Å (5 O)", "Bader_charge_e": -0.45}], "trapped_electrons": {"of_the_highest_filled_level": "In with 5 O has 21% (and gains 0.39 e), In with 5 O has 12% (and gains 0.23 e)", "closest_of_those_metals": "In–In at 3.11 Å, against 3.31 in the perfect film"}, "from_the_chosen_site_Å": 0.27, "film's_change": {"furthest_move": "O by 2.52 Å", "move_over_0.5_Å": "2 O and 1 In", "bonds_broken": "4 In–O and 1 Ga–O", "bonds_made": "3 In–O and 1 Ga–O"}, "trapped_electrons'_Kohn–Sham_level_eV": {"r²SCAN": -0.25, "HSE06": -0.73, "DD-PBE0": -1.42, "HISS": -1.29, "HSE06, relaxed": -0.76}, "formation_energy_eV": {"r²SCAN": 5.88, "HSE06": 5.74, "DD-PBE0": 5.77, "HISS": 6.11, "HSE06, relaxed": 5.72}}, {"charge": "−1", "starting_structures": "116, of which 81 gave electrons to the conduction band, 5 went to another place or bonding and 2 trapped their charge elsewhere in the film", "hydrogen_is": "H on metal", "hydrogen": [{"nearest_O_Å": 2.393, "its_metals": "Ga at 1.53 Å (3 O)", "Bader_charge_e": -0.35}], "trapped_electrons": {"of_the_highest_filled_level": "Ga with 3 O has 18% (and gains 0.61 e), In with 4 O has 17% (and gains 0.58 e)", "closest_of_those_metals": "Ga–In at 2.68 Å, against 3.31 in the perfect film"}, "from_the_chosen_site_Å": 2.37, "film's_change": {"furthest_move": "Ga by 0.56 Å", "move_over_0.5_Å": "1 Ga, 1 O and 1 In", "bonds_broken": "1 In–O and 1 Ga–O", "bonds_made": "1 In–O and 1 Ga–O"}, "atoms_within_3.5_Å_xyz": "H 0.00 0.00 0.00; Ga 0.96 -0.02 -1.19; O 1.12 -0.21 2.10; O -1.10 1.70 -1.48; O 2.35 -1.11 -0.56; O -0.97 -2.36 -1.20; Ga 2.07 -1.50 1.25; O -2.71 -0.48 0.79; O 0.31 -0.64 -2.85; Ga 1.76 1.57 1.78; O 1.64 1.55 -2.01; In -2.84 0.89 -0.75; Ga -1.46 -1.35 -2.76", "H's_wavenumbers_cm⁻¹": [2043, 809, 560], "trapped_electrons'_Kohn–Sham_level_eV": {"r²SCAN": -0.54, "HSE06": -1.18, "DD-PBE0": -1.88, "HISS": -1.8}, "formation_energy_eV": {"r²SCAN": 4.57, "HSE06": 4.28, "DD-PBE0": 3.96, "HISS": 4.26}, "of_which_the_images'_correction_in_r²SCAN_eV": 0.07, "to_add_for_a_free_energy_eV": {"for its O, against 0.2 bar of O₂": {"100 °C": -0.39}, "for its H, against 0.05 bar of H₂": {"100 °C": 0.33}, "note": "Those two gases can't be in equilibrium together. In H₂, water sets a far lower potential for O, which wasn't calculated."}}], "level_(+1/−1)_from_the_conduction_edge_eV": {"r²SCAN": 0.89, "HSE06": 0.74, "DD-PBE0": 0.41, "HISS": 0.4}, "that_level_with_the_lower_forms_one_hop_away_eV": {"r²SCAN": 1.12, "HSE06": 1.0, "DD-PBE0": 0.67, "HISS": 0.58}, "stable_charge_at_the_conduction_edge,_before_any_hop": {"r²SCAN": "+1", "HSE06": "+1", "DD-PBE0": "+1", "HISS": "+1"}, "those_methods_agree_on_it": true, "formation_energy_of_this_site's_vacancy_with_no_H,_before_any_settling_elsewhere,_by_charge_eV": {"+2": {"r²SCAN": 2.79, "HSE06": 2.86, "DD-PBE0": 3.53, "HISS": 3.96, "HSE06, relaxed": 3.0}, "0": {"r²SCAN": 3.46, "HSE06": 3.29, "DD-PBE0": 3.31, "HISS": 3.75, "HSE06, relaxed": 3.2}}, "energy_of_filling_it_from_H₂,_for_each_H,_with_electrons_at_the_conduction_edge_eV": {"from charge 0 to +1": {"r²SCAN": -0.68, "HSE06": -0.48, "DD-PBE0": -0.17, "HISS": -0.29, "HSE06, relaxed": -0.36}, "from charge +2 to +1": {"r²SCAN": 0.0, "HSE06": -0.06, "DD-PBE0": -0.39, "HISS": -0.51, "HSE06, relaxed": -0.15}}, "notes": ["At charge 0, in r²SCAN, the highest filled level lies over the conduction edge or within 0.6 eV of it, so in a larger cell the band may take its electrons.", "At charge 0, the form given is a separate and much higher structure, and not the lowest charge's form with one electron fewer, so no level is taken from it.", "At charge −1, relaxing in HSE06 led to another structure, with a move of 0.7 Å, so that has no value."], "note_on_the_runs": "A run of rough relaxations has up to four, with the time of all and the steps of the longest.", "run_times": ["rough r²SCAN relaxations of a search, in our DFT code, 12 runs (180 atoms): 44 to 274 s each on 8 vCPUs (AMD EPYC).", "relaxations with a learned potential, and not DFT, 2 runs (180 atoms): 8 to 9 s each on one shared H100.", "rough r²SCAN relaxations of a search, in our DFT code, 48 runs (180 atoms): 122 to 4,334 s each on 4 vCPUs (AMD EPYC, AMD EPYC 9755, Intel Xeon).", "r²SCAN relaxation and single point, in our DFT code, 5 runs (180 atoms): 209 to 696 s each on 8 vCPUs (AMD EPYC, AMD EPYC 9755, Intel Xeon).", "single points in HSE06, DD-PBE0, HISS, with the search for lower states, in our DFT code, 4 runs (180 atoms): 40 to 184 s each on one H100.", "HSE06 relaxation and single point, in our DFT code, 4 runs (180 atoms): 26 to 73 s each on one H100.", "r²SCAN force constants by finite differences, in our DFT code, 3 runs (180 atoms): 217 to 359 s each on 8 vCPUs (AMD EPYC, AMD EPYC 9755).", "the molecule O₂ in each method, in our DFT code (2 atoms): 43 s on one H200.", "the molecule H₂ in each method, in our DFT code (2 atoms): 44 s on one H200.", "single points in HSE06, DD-PBE0, HISS, with the search for lower states, in our DFT code (180 atoms): 1,654 s on 16 vCPUs (Intel Xeon).", "HSE06 relaxation and single point, in our DFT code (180 atoms): 451 s on 16 vCPUs (AMD EPYC).", "single points in r²SCAN, HSE06, DD-PBE0, HISS, with the search for lower states, in our DFT code (180 atoms): 11,593 s on 32 vCPUs (Intel Xeon).", "single points in HSE06, with the search for lower states, in our DFT code (180 atoms): 43 s on one H100."]}